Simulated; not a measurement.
{"molecule": "Nb(O)H2", "what": "How dihydridooxoniobium ionises, takes up an electron and breaks into ions, in the gas", "formula": "H2NbO", "about": "Each species is calculated as one molecule in vacuum, in its lowest form found. Molecules are chosen to fill series, and some have never been made.", "series": ["The ions of M(O)H2, in the gas", "The ions of Nb(O)X2, in the gas", "The ions of Nb(O)Hₙ, in the gas", "Ions by the loss of O from M(O)H2, in the gas", "Ions by the loss of O from Nb(O)X2, in the gas", "Ions by the loss of O from Nb(O)Hₙ, in the gas", "Ions by the loss of H from M(O)H2, in the gas", "Ions by the loss of X from Nb(O)X2, in the gas", "Ions by the loss of H from Nb(O)Hₙ, in the gas"], "method": {"program": "PySCF 2.15.1, with density fitting. Our own code converges most of its orbitals, by direct minimisation, moves the atoms, and does some of its sums in a faster order.", "structures": "Relaxed in ωB97X-D3(BJ) and def2-TZVP (def2-SVP on C and H past 12 atoms), with core potentials beyond Kr, and with diffuse s and p functions for an anion. Differences of its forces gave the harmonic vibrations. Hirshfeld's charges and spins rest on spherical, spin-restricted Hartree–Fock atoms in their ground configurations, with fractional fillings.", "search": "A neutral's shapes, conformers and spins were searched with the learned potential OrbMol-v2, and then with DFT. Each ion was relaxed in its likely spins, first in def2-SVP, from the neutral's structure, from forms that the potential proposed and, with up to 8 atoms, from stretched and bent ones. It's the lowest form that any start reached, even if its bonds changed. Other isomers weren't searched for, and may lie lower. For Nb(O)H2⁺, a low form with other bonds that the search had passed over was then tried in ωB97M-V. Whatever its spin, such a further form is given only if, with the shared terms, it's over 0.05 eV below the first in ωB97M-V, and below it in another functional too.", "energies": "Differences of single points on those structures, with all electrons and scalar relativity (X2C), in x2c-TZVPPall with diffuse s, p and d functions (on H, x2c-TZVPall with a diffuse s). Each electronic state is the lowest found in ωB97X-D3(BJ), and the other methods start from it. Open shells are unrestricted, and so is a singlet where that was found to lower it. The main method is ωB97M-V, whose VV10 term is added after convergence, and B2GP-PLYP is a double hybrid. Each species has the spin that is lowest in ωB97M-V, unless all three other functionals put another lower. PBE0, and r²SCAN more so, tend to spread a hole or an extra electron too widely, which makes such ions too stable. An anion counts only if it holds its electron, in ωB97M-V and at its own structure, since the energy of one that doesn't depends on the basis.", "CCSD(T)": "On BHandHLYP's determinant of the same state, in x2c-QZVPPall with diffuse s to f functions (on H, x2c-TZVPPall with diffuse s and p). The empty orbitals are cut to the natural ones with fillings over about 10⁻⁴, and MP2 adds the rest. The valence is correlated, with the outer core of groups 1 to 12 and the filled d shell of groups 13 and 14. It isn't extrapolated to a complete basis.", "shared_terms": "Every method's value includes the same spin–orbit shift, from two-component X2C with Boettger's screening, in a split-valence basis, with 30% exact and 70% non-collinear Slater exchange, whose spin part is scaled where a transition metal's spin would otherwise change. In tests that scaling itself lowered a state by up to 0.14 eV (2% of an ionisation energy), and which states had it isn't recorded. The shift can also miss much of a degenerate level's lowering, which matters most in small radicals of heavy metals. Adiabatic values and thresholds are for 0 K, with the same unscaled zero-point energies. Vertical ones have none. An affinity is positive where the anion lies below the neutral.", "neutrals_whose_search_was_refined_in_PBE0-D3(BJ)_in_dft": ["Nb(O)H2"]}, "checks_against_measurements": ["On 24 measured vertical ionisation energies of transition metals' compounds (d⁰ and d¹⁰ halides and oxides, metallocenes and two carbonyls), ωB97M-V is off by a mean of 0.22 eV (2.3%), which passes the limit of 5% that was set beforehand, as do its trends. It had no case like this one, so this counts as unchecked.", "On 23 measured adiabatic ionisation energies of transition metals' compounds (small oxides, carbonyls, Cp compounds and three monofluorides), ωB97M-V is off by a mean of 0.22 eV (2.9%), which passes the limit of 5% that was set beforehand, as do its trends. It had no case like this one, so this counts as unchecked.", "On 36 measured adiabatic electron affinities of transition metals' compounds (mostly oxides and carbonyls, with only two halides), ωB97M-V is off by a mean of 0.20 eV (9.8%), which passes the limit of 12% that was set beforehand, as do its trends. It had no case like this one, so this counts as unchecked.", "On 14 measured vertical detachment energies (two thirds of them of metal halides' closed-shell anions), ωB97M-V is off by a mean of 0.13 eV (2.7%), but that is too few to judge. It gave no value for 1 more. Its mean signed error is -2.0%, and its largest is 0.22 eV. Its differences between related molecules are 17% off, and 5 of the 5 that are clearly not zero have the right sign. The other methods' mean errors are PBE0-D3(BJ) 11.1% on 14, r²SCAN-D4 15.0% on 14, B2GP-PLYP-D3(BJ) 5.4% on 14, CCSD(T) 1.2% on 14.", "On 16 measured thresholds of dissociative ionisation (of halomethanes, three hydrides and three carbonyls), ωB97M-V is off by a mean of 0.25 eV (2.1%), which passes the limit of 3% that was set beforehand, as do its trends. It had no case like this one, so this counts as unchecked.", "Vertical affinities and the other thresholds have no check of their own."], "check_of_the_search": "120 of these molecules, of up to 25 atoms, were drawn at random and calculated again from other starts, with twice the search. Of 63 main-group ones, 59 kept their ionisation energies and adiabatic affinity within 0.05 eV (about 0.5% of an ionisation energy), and in 1 a value changed by over 0.2 eV or only one search found the ion. Of 57 with a transition metal, 54 kept their ionisation energies and adiabatic affinity within 0.05 eV (about 0.5% of an ionisation energy), and in none a value changed by over 0.2 eV or only one search found the ion.", "check_in_a_second_code": "Psi4 1.11 repeated ωB97M-V's single points for 56 small molecules drawn at random, from its own first guess and with no search for the electronic state. Of 99 adiabatic ionisation energies and affinities, 88 agree within 0.02 eV (about 0.2% of an ionisation energy, or 1% of an affinity), and 9 differ by over 0.1 eV. In 8 of those Psi4's total energies are the higher, as they would be if it stopped in a higher state. The median difference is 0.3 meV. ", "doubts": ["Some of these results are doubtful; see the notes after them."], "ionisation": {"vertical_ionisation_energy": {"eV": {"ωB97M-V": 8.41, "PBE0-D3(BJ)": 8.44, "r²SCAN-D4": 8.41, "B2GP-PLYP-D3(BJ)": 8.26, "CCSD(T)": 8.28}, "agreement": "They agree on its sign, and span 0.18 eV (2% of ωB97M-V's).", "of_which_eV": {"spin–orbit": 0.0}}, "adiabatic_ionisation_energy": {"the_ion_is": "rearranged", "eV": {"ωB97M-V": 7.85, "PBE0-D3(BJ)": 7.86, "r²SCAN-D4": 8.01, "B2GP-PLYP-D3(BJ)": 7.81, "CCSD(T)": 7.9}, "agreement": "They agree on its sign, and span 0.20 eV (3% of ωB97M-V's).", "of_which_eV": {"zero-point": 0.07, "spin–orbit": 0.0}}, "the_ion's_relaxation_from_the_neutral's_structure_in_ωB97M-V_eV": -0.64, "the_orbital_that_is_emptied_in_ωB97M-V": {"percent_on": {"Nb 4d": 78, "Nb 5s": 14, "beyond the free atoms' filled and partly filled shells": 5}, "rms_radius_Å": 1.4, "without_that_electron_it_is_a": "singlet"}, "notes": ["Nb(O)H2⁺ has 1 new H–H contact at a bonding distance (0.78 Å).", "A spectrum is unlikely to show the adiabatic value, since that form is so unlike the neutral, and a barrier may lie between them.", "In the search's def2-SVP, the lowest form with the neutral's bonds is a singlet 0.3 eV higher, which may not be a minimum."]}, "attachment": {"vertical_electron_affinity": {"eV": {"ωB97M-V": 0.95, "PBE0-D3(BJ)": 0.97, "r²SCAN-D4": 0.93, "B2GP-PLYP-D3(BJ)": 0.81, "CCSD(T)": 0.91}, "agreement": "They agree on its sign, and span 0.16 eV (17% of ωB97M-V's).", "of_which_eV": {"spin–orbit": 0.0}}, "adiabatic_electron_affinity": {"eV": {"ωB97M-V": 1.53, "PBE0-D3(BJ)": 1.5, "r²SCAN-D4": 1.45, "B2GP-PLYP-D3(BJ)": 1.38, "CCSD(T)": 1.49}, "agreement": "They agree on its sign, and span 0.15 eV (10% of ωB97M-V's).", "of_which_eV": {"zero-point": 0.07, "spin–orbit": 0.0}}, "anion's_vertical_detachment_energy": {"eV": {"ωB97M-V": 1.91, "PBE0-D3(BJ)": 1.96, "r²SCAN-D4": 1.91, "B2GP-PLYP-D3(BJ)": 1.75, "CCSD(T)": 1.91}, "agreement": "They agree on its sign, and span 0.21 eV (11% of ωB97M-V's).", "of_which_eV": {"spin–orbit": -0.01}}, "the_ion's_relaxation_from_the_neutral's_structure_in_ωB97M-V_eV": -0.5, "the_extra_electron's_orbital_in_the_relaxed_anion_in_ωB97M-V": {"percent_on": {"Nb 4d": 76, "Nb 5s": 21}, "rms_radius_Å": 1.6, "without_that_electron_it_is_a": "doublet"}}, "breaking": {"a_threshold_is": "The least energy that an electron has to bring, for two parts at rest in their lowest forms. An ion can appear later than that, since no barrier or rate of breaking is calculated, and attachment happens only at the molecule's resonances, which aren't calculated either. A negative threshold means that the step gives out energy. To break a bond into neutrals or an ion pair, an electron usually has to excite the molecule first, which can take several eV more than the energy given. Only the breaks that are listed were calculated, and another, such as one within a ligand or the loss of H2 or HX, may need less.", "breaks": [{"parts": [{"species": "NbH2", "name": "niobium dihydride", "spins": {"NbH2": "quartet", "NbH2⁺": "quintet", "NbH2⁻": "quintet"}, "in_ωB97M-V_eV": {"adiabatic ionisation energy, to NbH2⁺ (rearranged)": 7.02, "adiabatic electron affinity": 0.94}, "notes": ["NbH2⁺ has 1 new H–H contact at a bonding distance (0.78 Å).", "In the search's def2-SVP, the lowest form with the neutral's bonds is a triplet 0.2 eV higher, which may not be a minimum."]}, {"species": "O", "name": "oxygen atom", "spins": {"O": "triplet", "O⁺": "quartet", "O⁻": "doublet"}, "in_ωB97M-V_eV": {"adiabatic ionisation energy": 13.79, "adiabatic electron affinity": 1.47}}], "thresholds": [{"bond dissociation energy at 0 K": "Nb(O)H2 → NbH2 + O", "eV": {"ωB97M-V": 7.65, "PBE0-D3(BJ)": 7.54, "r²SCAN-D4": 7.83, "B2GP-PLYP-D3(BJ)": 7.99, "CCSD(T)": 7.95}, "agreement": "They agree on its sign, and span 0.45 eV (6% of ωB97M-V's).", "of_which_eV": {"zero-point": -0.14, "spin–orbit": -0.02}}, {"dissociative ionisation": "e⁻ + Nb(O)H2 → NbH2⁺ (rearranged) + O + 2 e⁻", "eV": {"ωB97M-V": 14.67, "PBE0-D3(BJ)": 14.61, "r²SCAN-D4": 15.01, "B2GP-PLYP-D3(BJ)": 15.02, "CCSD(T)": 15.07}, "agreement": "They agree on its sign, and span 0.46 eV (3% of ωB97M-V's).", "of_which_eV": {"zero-point": -0.04, "spin–orbit": -0.02}, "dissociation_energy_of_Nb(O)H2⁺_into_these_in_ωB97M-V_eV": 6.82}, {"dissociative ionisation": "e⁻ + Nb(O)H2 → NbH2 + O⁺ + 2 e⁻", "eV": {"ωB97M-V": 21.44, "PBE0-D3(BJ)": 21.37, "r²SCAN-D4": 21.52, "B2GP-PLYP-D3(BJ)": 21.64, "CCSD(T)": 21.46}, "agreement": "They agree on its sign, and span 0.27 eV (1% of ωB97M-V's).", "of_which_eV": {"zero-point": -0.14, "spin–orbit": -0.02}, "dissociation_energy_of_Nb(O)H2⁺_into_these_in_ωB97M-V_eV": 13.59}, {"dissociative attachment": "e⁻ + Nb(O)H2 → NbH2⁻ + O", "eV": {"ωB97M-V": 6.71, "PBE0-D3(BJ)": 6.49, "r²SCAN-D4": 6.72, "B2GP-PLYP-D3(BJ)": 7.13, "CCSD(T)": 6.96}, "agreement": "They agree on its sign, and span 0.64 eV (10% of ωB97M-V's).", "of_which_eV": {"zero-point": -0.19, "spin–orbit": 0.0}, "dissociation_energy_of_Nb(O)H2⁻_into_these_in_ωB97M-V_eV": 8.23}, {"dissociative attachment": "e⁻ + Nb(O)H2 → NbH2 + O⁻", "eV": {"ωB97M-V": 6.18, "PBE0-D3(BJ)": 6.18, "r²SCAN-D4": 6.34, "B2GP-PLYP-D3(BJ)": 6.61, "CCSD(T)": 6.56}, "agreement": "They agree on its sign, and span 0.43 eV (7% of ωB97M-V's).", "of_which_eV": {"zero-point": -0.14, "spin–orbit": -0.02}, "dissociation_energy_of_Nb(O)H2⁻_into_these_in_ωB97M-V_eV": 7.71}, {"ion pair": "e⁻ + Nb(O)H2 → NbH2⁺ (rearranged) + O⁻ + e⁻", "eV": {"ωB97M-V": 13.2, "PBE0-D3(BJ)": 13.24, "r²SCAN-D4": 13.52, "B2GP-PLYP-D3(BJ)": 13.64, "CCSD(T)": 13.67}, "agreement": "They agree on its sign, and span 0.47 eV (4% of ωB97M-V's).", "of_which_eV": {"zero-point": -0.04, "spin–orbit": -0.02}}]}, {"parts": [{"species": "Nb(O)H", "name": "hydridooxoniobium", "spins": {"Nb(O)H": "triplet", "Nb(O)H⁺": "doublet", "Nb(O)H⁻": "quartet"}, "in_ωB97M-V_eV": {"adiabatic ionisation energy": 7.54, "adiabatic electron affinity": 1.08}}, {"species": "H", "name": "hydrogen atom", "spins": {"H": "doublet", "H⁺": "singlet", "H⁻": "singlet"}, "in_ωB97M-V_eV": {"adiabatic ionisation energy": 13.45, "adiabatic electron affinity": 0.76}}], "thresholds": [{"bond dissociation energy at 0 K": "Nb(O)H2 → Nb(O)H + H", "eV": {"ωB97M-V": 2.91, "PBE0-D3(BJ)": 2.76, "r²SCAN-D4": 2.85, "B2GP-PLYP-D3(BJ)": 2.84, "CCSD(T)": 2.92}, "agreement": "They agree on its sign, and span 0.16 eV (5% of ωB97M-V's).", "of_which_eV": {"zero-point": -0.19, "spin–orbit": 0.0}}, {"dissociative ionisation": "e⁻ + Nb(O)H2 → Nb(O)H⁺ + H + 2 e⁻", "eV": {"ωB97M-V": 10.45, "PBE0-D3(BJ)": 10.42, "r²SCAN-D4": 10.54, "B2GP-PLYP-D3(BJ)": 10.36, "CCSD(T)": 10.47}, "agreement": "They agree on its sign, and span 0.18 eV (2% of ωB97M-V's).", "of_which_eV": {"zero-point": -0.16, "spin–orbit": 0.0}, "dissociation_energy_of_Nb(O)H2⁺_into_these_in_ωB97M-V_eV": 2.61}, {"dissociative ionisation": "e⁻ + Nb(O)H2 → Nb(O)H + H⁺ + 2 e⁻", "eV": {"ωB97M-V": 16.37, "PBE0-D3(BJ)": 16.4, "r²SCAN-D4": 16.46, "B2GP-PLYP-D3(BJ)": 16.42, "CCSD(T)": 16.52}, "agreement": "They agree on its sign, and span 0.15 eV (1% of ωB97M-V's).", "of_which_eV": {"zero-point": -0.19, "spin–orbit": 0.0}, "dissociation_energy_of_Nb(O)H2⁺_into_these_in_ωB97M-V_eV": 8.52}, {"dissociative attachment": "e⁻ + Nb(O)H2 → Nb(O)H⁻ + H", "eV": {"ωB97M-V": 1.84, "PBE0-D3(BJ)": 1.66, "r²SCAN-D4": 1.77, "B2GP-PLYP-D3(BJ)": 1.88, "CCSD(T)": 1.82}, "agreement": "They agree on its sign, and span 0.22 eV (12% of ωB97M-V's).", "of_which_eV": {"zero-point": -0.22, "spin–orbit": 0.0}, "dissociation_energy_of_Nb(O)H2⁻_into_these_in_ωB97M-V_eV": 3.37}, {"dissociative attachment": "e⁻ + Nb(O)H2 → Nb(O)H + H⁻", "eV": {"ωB97M-V": 2.15, "PBE0-D3(BJ)": 2.18, "r²SCAN-D4": 2.18, "B2GP-PLYP-D3(BJ)": 2.33, "CCSD(T)": 2.2}, "agreement": "They agree on its sign, and span 0.18 eV (8% of ωB97M-V's).", "of_which_eV": {"zero-point": -0.19, "spin–orbit": 0.0}, "dissociation_energy_of_Nb(O)H2⁻_into_these_in_ωB97M-V_eV": 3.68}, {"ion pair": "e⁻ + Nb(O)H2 → Nb(O)H⁺ + H⁻ + e⁻", "eV": {"ωB97M-V": 9.69, "PBE0-D3(BJ)": 9.84, "r²SCAN-D4": 9.86, "B2GP-PLYP-D3(BJ)": 9.85, "CCSD(T)": 9.75}, "agreement": "They agree on its sign, and span 0.17 eV (2% of ωB97M-V's).", "of_which_eV": {"zero-point": -0.16, "spin–orbit": 0.0}}]}], "notes": ["In ωB97M-V the lowest dissociative ionisation here is e⁻ + Nb(O)H2 → Nb(O)H⁺ + H + 2 e⁻, at 10.45 eV. It's the lowest in the other methods too.", "In ωB97M-V the lowest dissociative attachment here is e⁻ + Nb(O)H2 → Nb(O)H⁻ + H, at 1.84 eV. It's the lowest in the other methods too."]}, "structures": [{"species": "Nb(O)H2", "spin": "doublet", "⟨S²⟩_in_ωB97M-V": 0.75, "in_ωB97X-D3(BJ)": {"parts": [{"part": "Nb", "count": 1, "Hirshfeld_charge_e": 0.73, "Hirshfeld_spin": 1.0}, {"part": "O", "count": 1, "distances_Å": {"Nb–O": 1.67}, "Hirshfeld_charge_e": -0.38, "Hirshfeld_spin": -0.02}, {"part": "H", "count": 2, "distances_Å": {"Nb–H": 1.784}, "Hirshfeld_charge_e": -0.18, "Hirshfeld_spin": 0.01}], "angles_degrees": {"H–Nb–H": [112], "H–Nb–O": [106]}, "zero_point_energy_eV": 0.395, "harmonic_wavenumbers_cm⁻¹": "502 558 635 1081 1780 1812", "atoms_Å": "Nb 0.000 0.000 0.000; O 0.125 -0.557 -1.570; H 1.615 0.625 0.427; H -0.468 -1.411 0.986"}}, {"species": "Nb(O)H2⁺", "spin": "triplet", "⟨S²⟩_in_ωB97M-V": 2.01, "spins_relaxed": ["singlet", "triplet"], "electronic_energies_of_other_low_spins_over_this_one_eV": {"singlet": {"ωB97M-V": 0.05, "PBE0-D3(BJ)": 0.19, "r²SCAN-D4": 0.17, "B2GP-PLYP-D3(BJ)": 0.14}}, "starts_relaxed": {"by the learned potential": 24, "by DFT": 16}, "in_ωB97X-D3(BJ)": {"parts": [{"part": "Nb", "count": 1, "Hirshfeld_charge_e": 1.1, "Hirshfeld_spin": 1.98}, {"part": "O", "count": 1, "distances_Å": {"Nb–O": 1.64}, "Hirshfeld_charge_e": -0.27, "Hirshfeld_spin": -0.07}, {"part": "H", "count": 2, "distances_Å": {"Nb–H": 2.135}, "Hirshfeld_charge_e": 0.09, "Hirshfeld_spin": 0.04}], "angles_degrees": {"H–Nb–H": [21], "H–Nb–O": [102]}, "zero_point_energy_eV": 0.468, "harmonic_wavenumbers_cm⁻¹": "209 451 808 1048 1128 3911", "atoms_Å": "Nb 0.000 0.000 0.000; O 0.345 -0.881 -1.339; H 1.699 -0.373 1.238; H 1.219 -0.933 1.484"}}, {"species": "Nb(O)H2⁻", "spin": "triplet", "⟨S²⟩_in_ωB97M-V": 2.01, "spins_relaxed": ["singlet", "triplet"], "electronic_energies_of_other_low_spins_over_this_one_eV": {"singlet": {"ωB97M-V": 0.22, "PBE0-D3(BJ)": 0.24, "r²SCAN-D4": 0.1, "B2GP-PLYP-D3(BJ)": 0.18, "note": "This is a mixture of spins (⟨S²⟩ is 0.84 in ωB97M-V), so the pure singlet's gap may differ much. It's probably about twice as large."}}, "starts_relaxed": {"by the learned potential": 40, "by DFT": 16}, "in_ωB97X-D3(BJ)": {"parts": [{"part": "Nb", "count": 1, "Hirshfeld_charge_e": 0.13, "Hirshfeld_spin": 1.96}, {"part": "O", "count": 1, "distances_Å": {"Nb–O": 1.722}, "Hirshfeld_charge_e": -0.54, "Hirshfeld_spin": -0.02}, {"part": "H", "count": 2, "distances_Å": {"Nb–H": 1.897}, "Hirshfeld_charge_e": -0.29, "Hirshfeld_spin": 0.03}], "angles_degrees": {"H–Nb–H": [125], "H–Nb–O": [117]}, "zero_point_energy_eV": 0.322, "harmonic_wavenumbers_cm⁻¹": "308 448 582 971 1427 1467", "atoms_Å": "Nb 0.000 0.000 0.000; O -0.242 -0.204 -1.692; H 1.217 1.348 0.548; H -0.971 -1.144 1.163"}}], "notes_on_the_results": {"doubts": ["ωB97M-V is 0.47 eV from CCSD(T) for e⁻ + Nb(O)H2 → NbH2⁺ (rearranged) + O⁻ + e⁻ (and over 0.35 eV for 2 more thresholds), so the main value is unsure.", "CCSD(T) is unsure, since its triples move it by 0.83 eV for e⁻ + Nb(O)H2 → NbH2⁺ (rearranged) + O + 2 e⁻ (and over 0.6 eV for 4 more thresholds).", "The singlet of Nb(O)H2⁺ lies too close to its triplet to be sure of its spin.", "The doublet of Nb(O)H⁻ lies too close to its quartet to be sure of its spin.", "In B2GP-PLYP-D3(BJ), Nb(O)H2 at the anion's structure slid away from the electronic state that it started in."]}, "run_times": ["ωB97X-D3(BJ) relaxations of a neutral species, with its vibrations, and its single points in four functionals and with spin–orbit coupling, and its ions at that structure, its Hartree–Fock orbitals and its dipole in small fields, in PySCF, 5 runs (1 to 4 atoms): 6 to 256 s each on 4 vCPUs (AMD EPYC, Intel Xeon).", "CCSD(T) in a quadruple-zeta basis, in PySCF, 3 runs (4 atoms): 55 to 192 s each on 8 vCPUs (AMD EPYC, Intel Xeon).", "search over the ions' shapes, conformers and spins, with the learned potential OrbMol-v2, 3 runs (3 to 4 atoms): 15 to 35 s each on 4 vCPUs (AMD EPYC).", "ωB97X-D3(BJ) relaxations of a cation, with its vibrations, and its single points in four functionals and with spin–orbit coupling, in PySCF, 6 runs (1 to 4 atoms): 4 to 314 s each on 4 vCPUs (AMD EPYC, Intel Xeon).", "ωB97X-D3(BJ) relaxations of an anion, with its vibrations, and its single points in four functionals and with spin–orbit coupling, in PySCF, 5 runs (1 to 4 atoms): 4 to 305 s each on 4 vCPUs (AMD EPYC, Intel Xeon).", "search over shapes, conformers and spins, with the learned potential OrbMol-v2, 2 runs (3 atoms): 15 to 16 s each on 4 vCPUs (AMD EPYC).", "CCSD(T) in a quadruple-zeta basis, in PySCF, 12 runs (1 to 3 atoms): 4 to 140 s each on 4 vCPUs (AMD EPYC, Intel Xeon)."]}